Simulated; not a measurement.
{"material": "amorphous SiO₂/largely crystalline HfO₂ with an oxide layer of 50% Lu and 50% Sr", "family": "dipole layers between amorphous silica and largely crystalline hafnia", "design": {"dopant": "Sr", "codopant": "Lu", "share": 50}, "added_cations_1e14_per_cm2": {"Lu": 3.63, "Sr": 3.63}, "method": "Learned potentials made this structure. NEP89 quenched the two films, and PET-MAD relaxed them, and then, with every mass set to 25 u, melted the middle of the stack at 5000 K, held it at 3200 K for 4.5 ps, cooled it to 1400 K in 9 ps and then to 100 K, and relaxed it. r²SCAN at 500 eV (PAW, Γ point, dipole correction) then relaxed it for up to 12 steps, towards 0.12 eV/Å. Atoms tagged 0 stayed where the potentials put them, and those tagged 2 moved as one body. The undoped stacks' and crystalline oxides' values were calculated beforehand in the DFT code, with the same PAW files. A threshold shift is the vacuum step of a blank, which is the same stack with a layer of HfO₂, less this stack's.", "check_against_measurements": "This method missed its check: for six elements, differences between mean shifts were 0.32 V off, where 0.25 was allowed and predicting no change gives 0.44. That supports a large change's direction, and not its size. The other quantities are unchecked. No measured shift was compared for Lu. Measured with Sr alone, in other stacks: the most negative of five caps of unknown dose (Kirsch et al., Applied Physics Letters, 2008), whose shifts were 0.25 to 0.6 V in size (Sivasubramani et al., VLSI Symposium 2007).", "limits": "There is no silicon channel, gate metal or fixed charge, and the layer was put at the interface by hand. The potentials have no explicit long-range electrostatics. PET-MAD's energies favour large dipoles more than r²SCAN's do, so it probably exaggerates differences between layers. The slab's free faces can set its gap. The melt's height is fixed by an assumed volume for each oxide, which the added thickness mostly repeats.", "note": "This is one small glass. Its step scatters from glass to glass by 0.6 to 1.2 V, depending on the layer, so only the mean of many is a prediction. A state's shares are as the DFT code divides it among the atoms, and another division would give other shares.", "zero_of_the_shifts": "The blank only adds HfO₂ to HfO₂, which should shift nothing, yet its vacuum step lies 0.26 ± 0.05 V from that of the stack with no layer, for an unknown cause. So the zero of these shifts is unsure by about that much, and those from the blank were mostly more negative than the measured ones.", "threshold_shift_of_all_cells_V": {"mean": -0.801, "standard_error": 0.08, "cells": 128, "mean_from_the_stack_with_no_layer": -0.537}, "r2SCAN": {"vacuum_step_hafnia_less_silica_eV": 0.015, "slab_gap_eV": 3.692, "highest_filled_state_shares": {"O": 0.94, "Si": 0.02, "Hf": 0.01, "Lu": 0.02, "Sr": 0.0}, "lowest_empty_state_shares": {"O": 0.67, "Si": 0.18, "Hf": 0.01, "Lu": 0.02, "Sr": 0.12}, "threshold_shift_V": -1.411, "largest_force_left_eV_per_angstrom": 0.119, "dopants": {"Lu": {"effective_coordination_number": 5.13, "oxygen_bond_angstrom": 2.205, "share_of_its_oxygens_on_Si": 0.3, "share_of_its_oxygens_on_Hf": 0.8}, "Sr": {"effective_coordination_number": 4.54, "oxygen_bond_angstrom": 2.495, "share_of_its_oxygens_on_Si": 0.53, "share_of_its_oxygens_on_Hf": 0.59}}, "Si_O_Si_bridges": 42, "oxygens_on_one_Si": 12, "O_O_bonds": 0}, "structure_from_the_learned_potentials": {"cell_angstrom": [10.5, 10.5, 29.0], "elements": "O O Si O Si O O O O O Si Si O O O O O O O Si O O Si O O O O O Si O O O O Si O Si O Si O O Si O O O Si O O O Si O Si Si Si Si Si O O O O O O O O O Si Si Si Si O Si O Si O O O Hf O O O O O O O Hf Hf O O O O O Hf Hf O O O O O O Hf Hf O O Hf O Hf O O Hf Hf O Hf Hf O O Hf O Hf O O Hf O O O O O O Hf O Hf O O Hf O O O Hf O Hf Hf O O Hf Hf O Lu O Sr O O O Sr Lu O Lu O O Sr Lu O O O Sr", "tags": "111011001000011111000100110010101011101010011011010000000011000001111111212212121112222111212211112111111221122112221222212122221122111211222112111111111111111111", "positions_angstrom": [[1.895, 3.583, 12.03], [10.158, 4.669, 9.416], [2.356, 0.315, 9.42], [2.556, 7.418, 8.652], [2.607, 2.079, 11.934], [3.827, 9.206, 15.604], [2.048, 0.667, 7.825], [3.734, 3.728, 5.892], [1.388, 9.58, 9.803], [0.396, 8.59, 7.608], [4.088, 7.032, 8.302], [5.14, 9.681, 6.773], [4.251, 5.845, 7.214], [9.154, 9.076, 14.267], [2.013, 7.782, 16.992], [7.808, 9.433, 16.519], [0.221, 7.313, 9.809], [0.489, 5.616, 11.651], [7.866, 5.01, 7.503], [4.957, 4.532, 6.576], [5.914, 10.472, 7.974], [8.206, 10.48, 9.297], [1.022, 4.642, 8.465], [4.654, 8.32, 7.512], [6.342, 1.643, 10.22], [6.24, 9.002, 10.129], [7.579, 8.41, 7.803], [7.849, 2.363, 8.242], [9.332, 9.324, 15.864], [9.134, 9.117, 5.731], [8.914, 1.808, 10.905], [1.551, 3.405, 7.554], [7.088, 4.341, 9.908], [1.189, 8.236, 8.956], [5.337, 0.099, 11.995], [9.988, 6.018, 10.352], [4.328, 8.202, 11.613], [7.139, 3.821, 8.322], [3.294, 5.829, 11.751], [9.204, 5.132, 5.36], [2.001, 5.013, 11.254], [6.347, 9.361, 5.697], [3.873, 10.435, 6.1], [2.146, 4.881, 9.631], [4.873, 9.53, 10.854], [7.524, 7.031, 5.616], [6.001, 6.039, 11.766], [2.062, 1.506, 10.48], [2.306, 0.413, 6.242], [3.847, 10.226, 9.807], [7.704, 5.474, 5.954], [7.001, 9.549, 8.798], [0.225, 5.644, 5.747], [2.143, 3.384, 6.012], [7.676, 8.526, 6.178], [5.615, 3.677, 7.793], [6.231, 4.824, 5.548], [2.024, 1.841, 5.508], [4.812, 6.555, 9.63], [9.612, 7.852, 16.642], [0.423, 7.21, 5.291], [0.58, 5.734, 7.341], [1.295, 9.807, 5.576], [1.266, 4.502, 5.183], [0.193, 8.676, 6.016], [4.606, 6.642, 11.229], [7.379, 5.34, 11.18], [7.92, 1.546, 9.703], [8.463, 6.474, 10.582], [2.772, 7.923, 15.539], [4.179, 2.428, 11.704], [5.63, 1.734, 11.674], [9.212, 6.876, 21.983], [5.282, 3.882, 15.16], [7.463, 9.629, 23.756], [5.715, 8.34, 23.376], [4.337, 3.384, 18.794], [2.217, 4.356, 21.793], [3.934, 0.352, 20.1], [3.967, 1.946, 23.815], [8.208, 4.846, 12.429], [9.186, 0.285, 18.327], [7.22, 3.245, 19.602], [9.219, 3.098, 23.381], [0.464, 0.512, 22.282], [5.721, 4.348, 21.796], [0.468, 1.946, 23.81], [7.468, 2.491, 16.788], [7.437, 0.255, 20.195], [9.567, 2.809, 18.59], [9.213, 8.341, 23.375], [9.324, 9.395, 19.762], [3.96, 9.63, 23.751], [7.464, 7.189, 23.803], [3.952, 5.505, 20.193], [2.178, 1.316, 13.269], [3.954, 8.36, 19.705], [7.476, 5.663, 20.228], [7.464, 5.757, 22.276], [7.618, 1.61, 18.57], [5.732, 0.601, 18.222], [1.698, 8.587, 14.527], [5.688, 9.365, 19.548], [0.47, 5.216, 20.069], [3.73, 1.502, 18.37], [3.962, 7.191, 23.802], [3.964, 4.386, 23.748], [2.37, 4.335, 19.6], [0.48, 1.231, 18.013], [0.46, 9.632, 23.747], [3.963, 5.759, 22.276], [7.543, 7.431, 17.432], [8.672, 3.322, 14.61], [7.469, 1.944, 23.817], [3.965, 0.512, 22.288], [0.466, 4.387, 23.744], [2.221, 9.271, 19.669], [5.718, 9.599, 21.798], [2.215, 6.879, 21.978], [5.719, 3.094, 23.383], [2.217, 1.626, 21.994], [2.165, 0.006, 18.055], [5.714, 6.873, 21.986], [7.692, 8.295, 19.359], [2.212, 9.602, 21.793], [9.217, 4.351, 21.793], [2.218, 3.098, 23.379], [5.718, 1.623, 22.001], [6.792, 2.642, 14.826], [6.653, 2.307, 12.736], [9.215, 1.627, 21.997], [7.466, 0.509, 22.29], [9.082, 5.617, 17.992], [5.779, 8.456, 17.691], [3.512, 6.499, 15.25], [2.214, 8.343, 23.372], [3.669, 1.384, 16.374], [5.732, 4.727, 19.547], [0.464, 5.761, 22.271], [7.469, 4.385, 23.751], [9.209, 9.602, 21.796], [9.045, 4.491, 19.682], [0.563, 6.57, 17.565], [0.465, 7.191, 23.798], [5.396, 5.799, 15.873], [0.442, 8.164, 19.274], [9.274, 6.591, 14.24], [0.26, 5.399, 15.861], [7.194, 6.747, 15.542], [0.04, 10.404, 16.17], [2.545, 3.986, 15.788], [2.093, 0.134, 15.175], [6.099, 5.766, 17.875], [5.624, 10.113, 16.258], [6.57, 0.676, 14.732], [0.716, 2.435, 16.408], [9.816, 3.179, 12.516], [9.509, 3.73, 16.485], [1.941, 2.452, 18.974], [0.515, 0.205, 20.156], [2.03, 5.177, 17.88], [7.797, 10.346, 12.835]]}, "structure_after_r2SCAN": {"cell_angstrom": [10.5, 10.5, 29.0], "elements": "O O Si O Si O O O O O Si Si O O O O O O O Si O O Si O O O O O Si O O O O Si O Si O Si O O Si O O O Si O O O Si O Si Si Si Si Si O O O O O O O O O Si Si Si Si O Si O Si O O O Hf O O O O O O O Hf Hf O O O O O Hf Hf O O O O O O Hf Hf O O Hf O Hf O O Hf Hf O Hf Hf O O Hf O Hf O O Hf O O O O O O Hf O Hf O O Hf O O O Hf O Hf Hf O O Hf Hf O Lu O Sr O O O Sr Lu O Lu O O Sr Lu O O O Sr", "tags": "111011001000011111000100110010101011101010011011010000000011000001111111212212121112222111212211112111111221122112221222212122221122111211222112111111111111111111", "positions_angstrom": [[2.007, 3.559, 12.006], [10.168, 4.638, 9.415], [2.371, 0.295, 9.412], [2.556, 7.418, 8.652], [2.739, 2.063, 11.864], [4.101, 8.776, 15.226], [2.048, 0.667, 7.825], [3.734, 3.728, 5.892], [1.378, 9.584, 9.798], [0.396, 8.59, 7.608], [4.088, 7.032, 8.302], [5.14, 9.681, 6.773], [4.251, 5.845, 7.214], [9.365, 8.808, 13.983], [2.268, 7.378, 16.598], [8.07, 9.082, 16.251], [0.248, 7.288, 9.813], [0.546, 5.581, 11.628], [7.866, 5.01, 7.503], [4.957, 4.532, 6.576], [5.914, 10.472, 7.974], [8.257, 10.444, 9.208], [1.022, 4.642, 8.465], [4.654, 8.32, 7.512], [6.407, 1.548, 10.166], [6.267, 9.005, 10.131], [7.579, 8.41, 7.803], [7.849, 2.363, 8.242], [9.576, 8.986, 15.587], [9.134, 9.117, 5.731], [9.016, 1.715, 10.799], [1.551, 3.405, 7.554], [7.079, 4.33, 9.89], [1.189, 8.236, 8.956], [5.334, 0.094, 11.974], [10.007, 5.993, 10.352], [4.371, 8.182, 11.615], [7.139, 3.821, 8.322], [3.352, 5.813, 11.706], [9.204, 5.132, 5.36], [2.064, 4.996, 11.236], [6.347, 9.361, 5.697], [3.873, 10.435, 6.1], [2.164, 4.869, 9.608], [4.887, 9.514, 10.856], [7.524, 7.031, 5.616], [6.065, 6.025, 11.752], [2.108, 1.516, 10.436], [2.306, 0.413, 6.242], [3.849, 10.174, 9.789], [7.704, 5.474, 5.954], [7.001, 9.549, 8.798], [0.225, 5.644, 5.747], [2.143, 3.384, 6.012], [7.676, 8.526, 6.178], [5.615, 3.677, 7.793], [6.231, 4.824, 5.548], [2.024, 1.841, 5.508], [4.847, 6.571, 9.615], [9.881, 7.484, 16.32], [0.423, 7.21, 5.291], [0.58, 5.734, 7.341], [1.295, 9.807, 5.576], [1.266, 4.502, 5.183], [0.193, 8.676, 6.016], [4.666, 6.632, 11.224], [7.428, 5.319, 11.148], [7.97, 1.496, 9.644], [8.478, 6.469, 10.521], [2.989, 7.553, 15.128], [4.286, 2.447, 11.569], [5.711, 1.686, 11.619], [9.516, 6.401, 21.639], [5.467, 3.615, 15.026], [7.766, 9.154, 23.413], [6.019, 7.865, 23.033], [4.663, 2.936, 18.464], [2.521, 3.881, 21.449], [4.22, -0.104, 19.75], [4.27, 1.471, 23.472], [8.344, 4.778, 12.31], [9.485, -0.128, 18.036], [7.549, 2.798, 19.331], [9.522, 2.622, 23.037], [0.768, 0.037, 21.938], [6.024, 3.873, 21.452], [0.772, 1.471, 23.466], [7.753, 2.168, 16.579], [7.735, -0.211, 19.869], [9.888, 2.392, 18.281], [9.517, 7.866, 23.031], [9.614, 8.951, 19.428], [4.264, 9.155, 23.407], [7.768, 6.713, 23.46], [4.267, 5.058, 19.847], [2.398, 1.246, 13.183], [4.23, 7.921, 19.334], [7.787, 5.226, 19.885], [7.768, 5.282, 21.933], [7.911, 1.171, 18.291], [6.038, 0.167, 17.918], [1.915, 8.29, 14.171], [5.972, 8.913, 19.204], [0.783, 4.788, 19.721], [4.046, 1.077, 18.052], [4.265, 6.715, 23.459], [4.268, 3.91, 23.405], [2.681, 3.913, 19.256], [0.772, 0.832, 17.731], [0.764, 9.156, 23.404], [4.266, 5.284, 21.933], [7.844, 7.008, 17.118], [8.884, 2.946, 14.372], [7.772, 1.469, 23.474], [4.269, 0.037, 21.945], [0.77, 3.912, 23.4], [2.518, 8.856, 19.313], [6.022, 9.124, 21.454], [2.519, 6.403, 21.635], [6.022, 2.619, 23.04], [2.521, 1.151, 21.651], [2.466, -0.396, 17.67], [6.018, 6.397, 21.643], [7.983, 7.856, 19.028], [2.516, 9.127, 21.449], [9.52, 3.876, 21.45], [2.521, 2.623, 23.035], [6.021, 1.148, 21.658], [6.99, 2.365, 14.706], [6.766, 2.261, 12.626], [9.519, 1.152, 21.653], [7.77, 0.034, 21.946], [9.401, 5.186, 17.64], [6.044, 8.013, 17.334], [3.693, 6.124, 14.795], [2.517, 7.867, 23.028], [4.096, 0.915, 16.055], [6.047, 4.275, 19.22], [0.767, 5.286, 21.927], [7.773, 3.91, 23.408], [9.512, 9.126, 21.452], [9.352, 4.067, 19.355], [0.867, 6.158, 17.239], [0.769, 6.716, 23.455], [5.589, 5.576, 15.627], [0.739, 7.735, 18.916], [9.596, 6.357, 13.992], [0.55, 5.007, 15.507], [7.457, 6.371, 15.238], [0.301, 10.029, 15.897], [2.832, 3.604, 15.381], [2.364, -0.201, 14.99], [6.421, 5.356, 17.579], [5.873, 9.726, 15.928], [6.833, 0.406, 14.479], [1.06, 2.013, 16.104], [9.95, 3.093, 12.335], [9.84, 3.332, 16.193], [2.261, 2.026, 18.666], [0.827, -0.244, 19.807], [2.336, 4.764, 17.532], [8.065, 10.205, 12.608]]}, "run_times": ["melt and quench of 2 cells with the learned potential PET-MAD, 64 runs (162 atoms): 1,963 to 6,374 s each on 4 vCPUs (AMD EPYC, Intel Xeon).", "r²SCAN relaxation, 128 runs (162 atoms): 132 to 959 s each on 16 vCPUs (AMD EPYC, Intel Xeon).", "HSE06 single point, 4 runs (162 atoms): 443 to 1,154 s each on 16 vCPUs (AMD EPYC, Intel Xeon)."]}